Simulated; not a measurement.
{"formula": "MnScIrO6", "space_group": "P-31c", "property": "Mössbauer parameters", "of": {"nucleus": "193Ir"}, "method": {"name": "r²SCAN", "program": "dft", "known_error": "These runs use the DFT code's usual PAW data, as the ground state did."}, "notes": ["The hyperfine field rests on the calculated magnetic order, leaves out its orbital and dipolar parts, which can be as large, and isn't given as a value. It has hardly been tested at this nucleus, and may be several times off.", "Spin–orbit coupling is left out, which can move the gradients at and beside Ir. In our tests it moved some heavy elements' by next to nothing, and Bi's in Bi₂Se₃ by over half.", "The gradients are those of the magnetic state, whose order, uneven filling of the orbitals or slight distortion can give a site a gradient or an asymmetry that the structure's symmetry forbids.", "The gradient at Ir depends on how its open d shell is filled, which spin–orbit coupling, left out here, can change. In our tests on four salts of Fe with nearly degenerate d orbitals, the splittings were mostly 1.6 to 3 times too large.", "The remaining notes are on the crystal's structure and ground state.", "The magnetic orders were compared without spin–orbit coupling, which is strong on Ir, and can change which is lowest.", "r²SCAN+U can choose the wrong magnetic order, or give one to a crystal that really has none."], "caution": "The crystal's structure or ground state is in some doubt; see the notes after the results.", "values": {"sites": {"Ir": {"isomer_shift_mm_per_s": 0.01, "quadrupole_splitting_mm_per_s": 1.82, "Vzz_1e21_V_per_m2": 11.8, "asymmetry": 0, "Vzz_axis": "along c", "contact_hyperfine_field_T": null}}}, "structure": {"cell": {"a": 5.023, "c": 8.584}, "sites": [["Mn", "2b", 0, 0, 0], ["Sc", "2c", "1/3", "2/3", 0.25], ["Ir", "2d", "2/3", "1/3", 0.25], ["O", "12i", 0.0177, 0.3372, 0.6223]], "relaxed_in": "r²SCAN+U (U = 1.7 eV on Mn)", "starting_structure": "a calculated one from the Alexandria database"}, "ground_state": {"method": "r²SCAN+U", "program": "dft", "energy_above_hull_meV_per_atom": 159, "magnetic_order": "ferrimagnetic"}, "notes_on_the_results": {"notes": ["The parameters are for atoms at rest. Velocities are for the γ ray of 73 keV. They are calculated without the U, on the structure and in the magnetic order that r²SCAN+U gave. The splitting has the sign of eQVzz, for the ground level's tabulated quadrupole moment Q of +751 mb (Stone, IAEA, INDC(NDS)-0833, 2021).", "At Ir the calculation gives a contact hyperfine field of +68.4 T, counted as positive along the crystal's net spin moment.", "By Löwdin's projections in the DFT code, Ir's d orbitals hold 6.76 electrons, and dxy + dx²−y² − (dxz + dyz)/2 − dz² is +0.12, with z along the axis of Vzz. These counts move charge from anions to cations, so they compare only between sites with like neighbours, and to about 0.03 electron. A positive imbalance makes Vzz more positive, but uneven p orbitals, which aren't counted, often outweigh it.", "The isomer shift is against Ir metal, from the density at the nucleus by a straight line that is fitted to the measured shifts of 7 sites. So few sites make the known error itself unsure, and five of them are complex ions, which we calculated in salts of our own choice.", "The remaining notes are on the crystal's structure and ground state.", "The electrons with a U may settle in several states, and this is the lowest that a search found in this cell.", "The crystal comes out as a metal with its U, which suits insulators: a U favours moments, and an order of charges or orbitals that would open a gap can be missed."]}, "run_times": {"this_property": ["r²SCAN single point with electric field gradients (18 atoms, 1,296 k-points, spin-polarised): 59 s on 16 vCPUs (Intel Xeon).", "r²SCAN single point with electric field gradients on a coarser k-mesh as a check (18 atoms, 600 k-points, spin-polarised): 2.7 min on 4 vCPUs (Intel Xeon).", "r²SCAN single point (18 atoms, 75 k-points, spin-polarised): 26 s on 4 vCPUs (AMD EPYC).", "r²SCAN single point, 2 runs (18 atoms, 600 k-points, spin-polarised): 29 to 37 s each on 16 vCPUs (AMD EPYC).", "Together these used 46 vCPU-minutes."]}}